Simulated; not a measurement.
{"formula": "Sb2S3", "space_group": "C2/m", "property": "phonon spectrum", "method": {"name": "harmonic phonons by finite displacements in r²SCAN+rVV10", "program": "Our DFT code for the forces and phonopy 4.13 for the interpolation, with our own scripts for the force constants and sums", "known_error": "In our tests of r²SCAN, 11 of 136 crystals with a measured structure had an imaginary mode, and in 7 crystals whose lowest mode was at 20i to 73i cm⁻¹, VASP's lay within 9 cm⁻¹ of it."}, "notes": ["The force constants are from frozen waves at 6 distinct wavevectors, on a superlattice that is at least 7 Å across. One further wave was calculated apart, and the interpolation doesn't use it.", "The LO–TO splitting is from Born charges and ε∞ found by perturbation theory in our DFT code with r²SCAN.", "The optical frequencies at Γ are without the shift of the longitudinal modes.", "The dispersion's lines are in the reciprocal axes of the conventional cell, and run from Γ up to the wave that doubles the primitive cell. A point with * is interpolated, which is least sure for the lowest branches, and can make a real mode imaginary. At ζ = 0 the longitudinal modes have their shift for that direction. On a superlattice under 10 Å across, a low mode with * can be off by half or more, as one was in our test of HfVGe. Here the interpolation may well make the lowest modes too soft.", "Wavevectors q are in the reciprocal axes of the conventional cell.", "The values leave out spin–orbit coupling.", "The remaining notes are on the crystal's structure and ground state.", "The gap in r²SCAN+rVV10 is typically 20 to 30% too narrow, by our tests."], "caution": "Some of these results are doubtful; see the notes after them.", "values": {"has_imaginary_modes": null, "highest_frequency_cm-1": 352, "optical_frequencies_at_gamma_cm-1": [39, 42, 45, 46, 61, 69, 73, 114, 118, 124, 134, 153, 188, 191, 204, 204, 221, 230, 234, 243, 249, 254, 301, 313, 319, 322, 340], "highest_longitudinal_frequency_at_gamma_cm-1": 351, "frequencies_at_zone_boundary_cm-1": {"q = (1, 0, 0)": [7, 22, 35, 38, 45, 47, 60, 60, 72, 77, 116, 122, 123, 125, 155, 183, 187, 204, 205, 221, 230, 235, 247, 255, 261, 295, 310, 326, 326, 352], "q = (0, 0, 1/2)": [12, 23, 23, 41, 45, 47, 52, 54, 56, 90, 118, 123, 135, 153, 166, 187, 193, 204, 204, 227, 231, 234, 240, 250, 296, 305, 311, 320, 330, 337], "q = (1, 0, 1/2)": [14, 28, 29, 44, 46, 47, 48, 57, 68, 100, 118, 123, 124, 147, 153, 182, 188, 204, 205, 227, 230, 234, 247, 254, 268, 293, 309, 325, 330, 349], "q = (1/2, 1/2, 0)": [29, 35, 64, 65, 79, 79, 81, 92, 102, 103, 114, 117, 137, 140, 171, 177, 198, 204, 216, 217, 226, 227, 250, 253, 264, 265, 296, 298, 323, 325], "q = (1/2, 1/2, 1/2)": [32, 37, 68, 69, 77, 80, 86, 95, 101, 102, 114, 117, 143, 146, 163, 170, 201, 205, 218, 219, 225, 226, 247, 249, 265, 266, 297, 297, 323, 325]}, "dispersion_cm-1": {"(ζ, 0, 0)": {"ζ = 0": [0, 0, 0, 39, 45, 45, 46, 61, 69, 74, 114, 118, 124, 134, 153, 188, 191, 204, 204, 221, 230, 235, 249, 249, 265, 301, 313, 322, 323, 351], "ζ = 1/2*": [5, 16, 27, 38, 44, 47, 50, 61, 71, 75, 116, 121, 123, 129, 154, 186, 189, 204, 205, 221, 230, 235, 248, 252, 264, 298, 311, 324, 324, 351], "ζ = 1": [7, 22, 35, 38, 45, 47, 60, 60, 72, 77, 116, 122, 123, 125, 155, 183, 187, 204, 205, 221, 230, 235, 247, 255, 261, 295, 310, 326, 326, 352]}, "(0, ζ, 0)": {"ζ = 0": [0, 0, 0, 39, 42, 45, 55, 61, 69, 73, 114, 124, 134, 153, 188, 191, 197, 204, 204, 221, 235, 243, 249, 254, 290, 301, 313, 319, 322, 340], "ζ = 1/2*": [31, 34, 64, 65, 78, 79, 80, 92, 101, 104, 114, 117, 136, 140, 172, 176, 201, 201, 216, 217, 225, 228, 250, 253, 264, 265, 297, 297, 322, 326], "ζ = 1": [7, 22, 35, 38, 45, 47, 60, 60, 72, 77, 116, 122, 123, 125, 155, 183, 187, 204, 205, 221, 230, 235, 247, 255, 261, 295, 310, 326, 326, 352]}, "(0, 0, ζ)": {"ζ = 0": [0, 0, 0, 39, 45, 46, 46, 61, 69, 103, 114, 118, 134, 153, 167, 188, 191, 204, 204, 228, 230, 235, 243, 249, 299, 301, 313, 322, 326, 341], "ζ = 1/4*": [3, 16, 16, 33, 45, 46, 52, 59, 65, 95, 118, 120, 134, 153, 166, 188, 192, 204, 204, 227, 230, 234, 242, 250, 297, 303, 312, 321, 327, 340], "ζ = 1/2": [12, 23, 23, 41, 45, 47, 52, 54, 56, 90, 118, 123, 135, 153, 166, 187, 193, 204, 204, 227, 231, 234, 240, 250, 296, 305, 311, 320, 330, 337]}}, "density_of_states": {"bin_width_cm-1": 20, "percent_of_modes": [1, 7, 5, 9, 6, 9, 5, 3, 4, 4, 9, 9, 7, 5, 4, 4, 7, 1], "percent_imaginary": 1.4}, "mean_frequency_cm-1": null, "zero_point_energy_meV_per_atom": null, "vibrational_entropy_J_per_K_mol_atoms": null, "isochoric_heat_capacity_J_per_K_mol_atoms": null}, "structure": {"cell": {"a": 13.762, "b": 3.805, "c": 11.176, "beta": 80.95}, "sites": [["Sb", "4i", 0.1284, 0, 0.4894], ["Sb", "4i", 0.2847, 0, 0.8319], ["S", "4i", 0.1342, 0, 1.0729], ["S", "4i", 0.2925, 0, 0.3682], ["S", "4i", 0.4263, 0, 0.6556]], "relaxed_in": "r²SCAN+rVV10", "starting_structure": "a guess, made by putting other elements into a known structure and scaling its cell"}, "ground_state": {"method": "r²SCAN+rVV10", "program": "our DFT code", "energy_above_hull_meV_per_atom": 50, "magnetic_order": "none"}, "notes_on_the_results": {"notes": ["It isn't settled whether any mode is imaginary. Although no mode is imaginary at the wavevectors that were calculated, the interpolation makes 1.4% of the modes between them imaginary, down to 33i cm⁻¹. Calculated directly at q = (3/4, 1/4, 1/2), where it gave 31i, the lowest mode is 42 cm⁻¹. At its other dips, calculated directly, the lowest mode is 20 cm⁻¹ at q = (1/8, 1/8, 0).", "The zone's boundary is listed only where a wave doubles the cell. The softest mode there has 74% of its kinetic energy on Sb and 26% on S, and moves the atoms mostly along c.", "The sums over the modes don't count as values, since they need every mode to be real, which is in doubt. With every imaginary mode, which is 1.4% of all, taken as a real one of the same size, the sums over the zone give a mean frequency of 170 cm⁻¹, a zero-point energy of 31.7 meV per atom, and at 298 K an entropy of 36.4 and a heat capacity of 23.2 J/(K·mol of atoms).", "The remaining notes are on the crystal's structure and ground state.", "The crystal's relaxation moved far from the starting structure.", "Started from a learned potential's guess instead, DFT relaxes the crystal into another form, with space group C2/m and 26.08 Å³ per atom, which is 12 meV per atom lower.", "The crystal lies 50 meV per atom above another structure of this formula, one from the Materials Project in space group Pnma."]}, "run_times": {"this_property": ["Our DFT code, r²SCAN+rVV10 single point, 2 runs (10 atoms): 20 s (96 k-points) and 24 s (120 k-points) on 4 vCPUs (AMD EPYC).", "Our DFT code, r²SCAN+rVV10 single point, 113 runs: from 8 s (10 atoms, 96 k-points) to 4.0 min (80 atoms, 15 k-points) on 16 vCPUs, summing to 71 min.", "Our DFT code, r²SCAN DFPT permittivity and Born charges with their ground state (10 atoms, 96 k-points, further k-points of its own for the field's response): 35 s on 16 vCPUs (AMD EPYC).", "phonopy, phonon spectrum and thermal properties from given force constants (10 atoms): 5 s on 4 vCPUs (AMD EPYC).", "phonopy, phonon density of states from given force constants (10 atoms): 2 s on 4 vCPUs (Intel Xeon).", "phonopy, phonon dispersion from given force constants (10 atoms): 1 s on 4 vCPUs (Intel Xeon).", "Together these used 19 vCPU-hours."]}}